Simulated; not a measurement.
{"material": "Pm-3m Ba₃SnO(100) on P4/mmm MnGa(001)", "family": "joints between two conductors", "design": {"substrate": "MnGa", "film": "Ba3SnO", "fit": 1}, "method": "One abrupt interface between two stoichiometric slabs in vacuum, at 0 K, with the film strained to the substrate. Indices are on the axes of each space group's standard setting. Each crystal was relaxed beforehand in r²SCAN+rVV10 in VASP. The learned potential PET-MAD ranked its faces and endings, and with D3 chose the arrangement, and but for magnetic metals and some other magnets set the film's thinning and inner displacements and each slab's far face, which DFT holds as they are. r²SCAN+rVV10 in our DFT code (PAW, 480 eV, dipole correction) relaxed up to 6 Å on each side of the interface, and the same atoms of each slab alone, for up to three pairs of endings. The values are those of the pair with the highest work of separation less the cost of its two cuts, which is the potential's less what the bare slabs gain in DFT.", "check_against_measurements": {"summary": "The works were compared with published values for 30 pairs. The 6 pairs of solid elements, whose values rest on estimated surface energies, were 0.27 J/m² off (root mean square), but the 24 of a metal on a carbide, nitride or boride, mostly measured as liquid drops and then raised by 28% (the median by which the solid metals' calculated surface energies exceed their liquids' measured surface tensions), were 1.3 J/m² too high on average, and their differences hardly beat predicting none (1.15 against 1.26 J/m²). The work functions of 41 faces, nearly all of elements, were 0.31 eV off, and 0.11 eV too low on average. Works between other compounds, and the distance, are unchecked. About a fifth of the library was added after this comparison: most of its magnets, ordered alloys and semimetals, every crystal of over 24 atoms, and those with Pr, Nd or a noble gas.", "properties": {"work of separation": {"bar": "missed, with an error in a change of 1.18 J/m², against a bar of 0.45 and 1.44 for predicting no change", "least_change_taken_as_resolved": "1.45 J/m²"}, "contact potential": {"bar": "missed, with an error in a change of 0.41 eV, against a bar of 0.30 and 0.82 for predicting no change", "least_change_taken_as_resolved": "0.45 eV"}}}, "warnings": ["r²SCAN often makes a magnetic metal's moments too large, as it may MnGa's.", "Nothing tests how far the two crystals would react in time, or whether this interface could be grown. Other faces, endings or oxygen contents can give very different values."], "caution": "Some of these results are doubtful; see the notes after them.", "substrate": {"formula": "MnGa", "space_group": "P4/mmm", "lattice_lengths_A": [2.766, 2.766, 3.642], "face": "(001)", "cells_in_the_ending": 1, "outer_planes_before_relaxing": "Ga, Mn at 1.8 Å", "on_the_relaxed_bare_face": "each element's outermost atom lies at a depth of 0.0 Å for Ga and 1.8 Å for Mn", "bare_work_function_eV": 4.79}, "film": {"formula": "Ba3SnO", "space_group": "Pm-3m", "lattice_lengths_A": [5.438, 5.438, 5.438], "face": "(100)", "cells_in_the_ending": 1, "outer_planes_before_relaxing": "Ba₂O, BaSn at 2.7 Å", "on_the_relaxed_bare_face": "each element's outermost atom lies at a depth of 0.0 Å for Ba, 0.2 Å for O and 2.6 Å for Sn", "note": "The lattice lengths are the unstrained crystal's, and the bare levels the strained film's.", "bare_work_function_eV": 2.61}, "fit": "1 cell of Ba₃SnO(100) on 4 of MnGa(001), with [001] along [100], in 30.6 Å² and 47 atoms; the film is strained by +1.7% and +1.7% in the plane and −0.9% along its normal", "values": {"work_of_separation_J_per_m2": 1.72, "shortest_distance_across_A": 3.59, "contact_potential_eV": -2.18}, "standard_errors": {}, "definitions": {"work_of_separation_J_per_m2": "The energy to part the interface into two relaxed slabs, with the film still strained.", "shortest_distance_across_A": "The shortest distance between an atom of the substrate and one of the film.", "contact_potential_eV": "The film's work function less the substrate's, on the bare faces that join."}, "search": ["the learned potential PET-MAD, with D3's dispersion, relaxed 32 placings of 4 pairs of endings, and has a work of separation of 1.53 J/m² for this one", "MnGa ends, before relaxing and in one cell of its face, in Ga, Mn at 1.8 Å", "Ba₃SnO ends, before relaxing and in one cell of its face, in Ba₂O, BaSn at 2.7 Å", "the potential has no spin, and was given V in place of Mn", "in the search, magnetic MnGa kept its bulk's structure throughout"], "other_endings": ["in the same DFT with MnGa ending in Mn, Ga at 1.8 Å and Ba₃SnO ending in BaSn, Ba₂O at 2.7 Å, which ranks 0.05 J/m² behind: contact potential −1.05 eV and work of separation 1.66 J/m², with a bare work function of 4.01 eV for MnGa, a bare work function of 2.96 eV for Ba₃SnO and Sn–Mn nearest across (its joined cell's furthest atom, of Mn, moved 0.15 Å)", "in the same DFT with Ba₃SnO ending in BaSn, Ba₂O at 2.7 Å, which ranks 0.26 J/m² behind: contact potential −1.83 eV and work of separation 1.46 J/m², with a bare work function of 2.96 eV for Ba₃SnO and Sn–Ga nearest across (its joined cell's furthest atom, of Sn, moved 0.19 Å)"], "bonding": "shortest distance across 3.59 Å (Ba–Ga, the film's atom first); contacts within 1.17 times their covalent radii and 0.7 Å of both atoms' shortest: Ba–Ga 26.1 per nm² at 3.59–3.62 Å", "magnetism": ["bulk MnGa is antiferromagnetic, with 3.4 µB on Mn, which came lowest from 6 collinear starts in VASP's r²SCAN before it was relaxed, by 32 meV for each magnetic atom; longer and non-collinear orders weren't tried, and the real crystal's may differ", "in our DFT code's spheres, which differ from VASP's, its magnetic atoms nearest the interface have 3.4 µB on Mn, against 3.4 µB on Mn at the bare face; inside the slab they have 3.4 µB on Mn", "MnGa's cells are counted as magnetic ones, and its slab's moments needn't cancel", "with spins started as in the bulk, the joined cell has 4.7 µB, and its parts 3.8"], "moments_of_the_structures_atoms_bohr_magnetons": [3.91, 0.01, -3.36, 0.01, 3.4, -0.0, -3.41, 0.05, 3.92, 0.01, -3.36, 0.01, 3.4, 0.0, -3.4, 0.05, 3.91, 0.01, -3.35, 0.01, 3.38, 0.0, -3.44, 0.05, 3.91, 0.01, -3.36, 0.01, 3.4, 0.0, -3.41, 0.05, 0.0, 0.37, 0.02, 0.02, -0.0, 0.0, 0.06, 0.0, 0.0, -0.0, -0.0, -0.01, -0.0, -0.0, -0.0], "structure": {"cell_A": [[5.532, 0.0, 0.0], [0.0, 5.532, 0.0], [0.0, 0.0, 43.2]], "symbols": "Mn Ga Mn Ga Mn Ga Mn Ga Mn Ga Mn Ga Mn Ga Mn Ga Mn Ga Mn Ga Mn Ga Mn Ga Mn Ga Mn Ga Mn Ga Mn Ga Ba Sn Ba Ba O Ba Sn Ba Ba O Ba Sn Ba Ba O", "substrate_atoms": 32, "positions_from_the_learned_potential_A": [[0.0, 0.0, 6.84], [1.38, 1.38, 8.67], [0.0, 0.0, 10.49], [1.38, 1.38, 12.31], [0.0, 0.0, 14.13], [1.38, 1.38, 15.95], [0.0, 0.0, 17.77], [1.38, 1.38, 19.59], [0.0, 2.77, 6.84], [1.38, 4.15, 8.67], [0.0, 2.77, 10.49], [1.38, 4.15, 12.31], [0.0, 2.77, 14.13], [1.38, 4.15, 15.95], [0.0, 2.77, 17.77], [1.38, 4.15, 19.59], [2.77, 0.0, 6.84], [4.15, 1.38, 8.67], [2.77, 0.0, 10.49], [4.15, 1.38, 12.31], [2.77, 0.0, 14.13], [4.15, 1.38, 15.95], [2.77, 0.0, 17.77], [4.15, 1.38, 19.59], [2.77, 2.77, 6.84], [4.15, 4.15, 8.67], [2.77, 2.77, 10.49], [4.15, 4.15, 12.31], [2.77, 2.77, 14.13], [4.15, 4.15, 15.95], [2.77, 2.77, 17.77], [4.15, 4.15, 19.59], [2.77, 5.52, 36.36], [0.01, 2.76, 35.87], [2.77, 2.76, 33.54], [0.01, 5.52, 33.53], [2.77, 5.52, 33.68], [2.78, 5.52, 30.87], [0.01, 2.75, 30.87], [2.78, 2.75, 28.18], [0.01, 5.52, 28.18], [2.78, 5.52, 28.18], [2.82, 5.5, 25.45], [5.52, 2.75, 25.48], [2.75, 2.72, 22.59], [0.07, 5.53, 22.59], [2.57, 0.11, 23.06]], "relaxed_positions_A": [[0.0, 0.0, 6.84], [1.38, 1.38, 8.67], [0.0, 0.0, 10.49], [1.38, 1.38, 12.31], [0.0, 0.0, 14.13], [1.39, 1.38, 15.94], [0.0, -0.0, 17.76], [1.36, 1.4, 19.58], [0.0, 2.77, 6.84], [1.38, 4.15, 8.67], [0.0, 2.77, 10.49], [1.38, 4.15, 12.31], [0.0, 2.77, 14.13], [1.39, 4.15, 15.94], [-0.0, 2.76, 17.71], [1.37, 4.12, 19.59], [2.77, 0.0, 6.84], [4.15, 1.38, 8.67], [2.77, 0.0, 10.49], [4.15, 1.38, 12.31], [2.77, 0.0, 14.13], [4.14, 1.38, 15.94], [2.77, -0.0, 17.78], [4.17, 1.4, 19.59], [2.77, 2.77, 6.84], [4.15, 4.15, 8.67], [2.77, 2.77, 10.49], [4.15, 4.15, 12.31], [2.77, 2.77, 14.13], [4.14, 4.15, 15.94], [2.77, 2.76, 17.76], [4.17, 4.13, 19.59], [2.75, 5.53, 36.36], [-0.01, 2.77, 35.88], [2.76, 2.77, 33.54], [-0.01, 5.54, 33.53], [2.75, 5.53, 33.68], [2.76, 5.53, 30.87], [-0.01, 2.77, 30.87], [2.76, 2.77, 28.18], [-0.01, 5.53, 28.18], [2.76, 5.53, 28.18], [2.79, 5.51, 25.44], [5.52, 2.77, 25.46], [2.76, 2.72, 22.62], [0.05, 5.53, 22.62], [2.61, 0.11, 23.04]], "largest_force_eV_per_A": 0.057}, "notes_on_the_results": {"warnings": ["Real MnGa of this structure is a ferromagnet (arXiv:1309.0298), unlike this order.", "Ba₃SnO has few states at its Fermi level, which its faces, strain or doping can therefore move, and it's calculated without spin–orbit coupling."]}, "run_times": ["structure search with the learned potential PET-MAD and D3 (47 atoms): 118 s on 16 vCPUs (AMD EPYC).", "r²SCAN+rVV10 relaxation of a slab in our DFT code, 5 runs (32 to 47 atoms): 31 to 1,479 s each on 16 vCPUs (AMD EPYC, Intel Xeon).", "r²SCAN+rVV10 single point of a slab in our DFT code, 3 runs (47 atoms): 396 to 533 s each on 60 vCPUs (Intel Xeon).", "r²SCAN+rVV10 single point of a slab in our DFT code, 2 runs (32 atoms): 28 to 54 s each on 16 vCPUs (Intel Xeon).", "r²SCAN+rVV10 relaxation of a slab in our DFT code, 2 runs (15 atoms): 106 to 169 s each on 16 vCPUs (Intel Xeon).", "r²SCAN+rVV10 single point of a slab in our DFT code, 2 runs (15 atoms): 114 to 121 s each on 16 vCPUs (Intel Xeon)."]}